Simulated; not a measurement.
{"material": "RuAl(110) on TiSi₂(111) (C54 structure)", "family": "metal films on ceramics with which they would react", "design": {"metal": "RuAl(110)", "substrate": "TiSi2(111)"}, "interface": "RuAl(110) on TiSi₂(111) (C54 structure)", "metal_structure": "caesium chloride", "model": "A clean film on a clean face, at 0 K. It is strained to a common cell with at least six of its atoms to a layer, and never to a smaller one or a multiple of that, even where the two lattices match, so it usually meets the face at many different sites. The work of adhesion is the work to part them, or twice the metal's surface energy if that is less. The contact angle follows from it by the Young–Dupré equation.", "method": "r²SCAN+rVV10 with PAW at 450 eV, in the DFT code. The learned potential PET-MAD searched for the face's reconstruction and the film's placing, and DFT relaxed the lowest that it found, with the ceramic's lower half held and the film's outer layers rigid. There is no dipole correction. Each material's crystal and surface energy, and an insulator's band edges, were calculated once beforehand, and aren't among this design's timed runs.", "check_against_measurements": {"summary": "This method failed its check. On 45 pairs that would react, changes in the work of adhesion were 1.3 J/m² from those of liquid drops, mostly read at second hand, where 0.45 was allowed and predicting none gives 0.94. Under half of the large changes had the right sign. The drops' works were divided by 0.78, for temperature. A real drop lies on the products of its reaction, while this film lies on the unreacted crystal. The angle was not scored, and the height and any barrier are unchecked.", "properties": {}}, "warnings": ["The film is perfectly ordered, and none of its elements is let gather at a face. Its contact angle is only formal."], "work_of_adhesion_J_per_m2": 3.72, "work_to_part_J_per_m2": 3.72, "work_to_part_before_sides_relax_J_per_m2": 4.84, "work_to_part_by_PET_MAD_J_per_m2": 3.42, "given_back_as_sides_relax_J_per_m2": {"film": 0.44, "ceramic": 0.69}, "contact_angle_degrees": 68, "metal_surface_energy_J_per_m2": 2.7, "ceramic_surface_energy_mean_of_both_faces_J_per_m2": 1.87, "first_layer_above_highest_ceramic_atom_angstrom": 1.64, "first_layer_to_nearest_ceramic_atom": {"Al–Si": {"least_angstrom": 2.44, "mean_angstrom": 2.65, "film_atoms": 9, "film_atoms_near_the_least": 8, "near_means_within_angstrom": 0.35}, "Al–Ti": {"least_angstrom": 2.96, "mean_angstrom": 3.29, "film_atoms": 9, "film_atoms_near_the_least": 5, "near_means_within_angstrom": 0.35}, "Ru–Si": {"least_angstrom": 2.21, "mean_angstrom": 2.32, "film_atoms": 9, "film_atoms_near_the_least": 9, "near_means_within_angstrom": 0.35}, "Ru–Ti": {"least_angstrom": 2.83, "mean_angstrom": 3.03, "film_atoms": 9, "film_atoms_near_the_least": 8, "near_means_within_angstrom": 0.35}}, "in_the_top_angstrom_of_a_cell_of_the_bare_face": "2 Si and 1 Ti", "area_angstrom2": 112.3, "film_principal_strains": [0.0564, -0.0577], "angle_as_laid_between_film_shortest_in_plane_bond_and_face_shortest_repeat_degrees": 29.7, "k_mesh": [5, 1, 1], "crystals": ["TiSi₂ is indexed in Fddd, with a = 4.771 Å, b = 8.210 Å, c = 8.514 Å, as DFT relaxed it. It started from the Crystallography Open Database's entry 1532210, which PET-MAD relaxed first.", "RuAl is indexed in Pm-3m, with a = 2.977 Å, as DFT relaxed it. It started from the Crystallography Open Database's entry 1527371, which PET-MAD relaxed first."], "structure_relaxed_by_PET_MAD": {"cell_angstrom": [[1.198, 4.73, 0.0], [-22.54, 4.73, 0.0], [0.0, 0.0, 29.354]], "elements": ["Si", "Si", "Si", "Si", "Si", "Si", "Si", "Si", "Si", "Si", "Ti", "Ti", "Ti", "Ti", "Ti", "Ti", "Ti", "Ti", "Ti", "Ti", "Si", "Si", "Si", "Si", "Si", "Si", "Si", "Si", "Si", "Si", "Si", "Si", "Si", "Si", "Si", "Si", "Si", "Si", "Si", "Si", "Ti", "Ti", "Ti", "Ti", "Ti", "Ti", "Ti", "Ti", "Ti", "Ti", "Si", "Si", "Si", "Si", "Si", "Si", "Si", "Si", "Si", "Si", "Si", "Si", "Si", "Si", "Si", "Si", "Si", "Si", "Si", "Si", "Ti", "Ti", "Ti", "Ti", "Ti", "Ti", "Ti", "Ti", "Ti", "Ti", "Si", "Si", "Si", "Si", "Si", "Si", "Si", "Si", "Si", "Si", "Al", "Al", "Al", "Al", "Al", "Al", "Al", "Al", "Al", "Ru", "Ru", "Ru", "Ru", "Ru", "Ru", "Ru", "Ru", "Ru", "Al", "Al", "Al", "Al", "Al", "Al", "Al", "Al", "Al", "Ru", "Ru", "Ru", "Ru", "Ru", "Ru", "Ru", "Ru", "Ru", "Al", "Al", "Al", "Al", "Al", "Al", "Al", "Al", "Al", "Ru", "Ru", "Ru", "Ru", "Ru", "Ru", "Ru", "Ru", "Ru", "Al", "Al", "Al", "Al", "Al", "Al", "Al", "Al", "Al", "Ru", "Ru", "Ru", "Ru", "Ru", "Ru", "Ru", "Ru", "Ru"], "positions_angstrom": [[-16.716, 7.371, 5.5], [-11.968, 7.371, 5.5], [-8.419, 2.64, 5.5], [-3.672, 2.64, 5.5], [-21.464, 7.371, 5.5], [-15.437, 5.444, 6.138], [-10.689, 5.444, 6.138], [-5.942, 5.444, 6.138], [-2.392, 0.714, 6.138], [-20.185, 5.444, 6.138], [-14.28, 7.714, 6.47], [-10.731, 2.984, 6.47], [-5.983, 2.984, 6.47], [-1.236, 2.984, 6.47], [-19.028, 7.714, 6.47], [-13.108, 4.938, 7.251], [-8.36, 4.938, 7.251], [-3.612, 4.938, 7.251], [-0.063, 0.208, 7.251], [-17.856, 4.938, 7.251], [-16.65, 7.145, 7.841], [-11.902, 7.145, 7.841], [-8.353, 2.415, 7.841], [-3.605, 2.415, 7.841], [-21.398, 7.145, 7.841], [-15.458, 4.353, 8.609], [-10.71, 4.353, 8.609], [-5.963, 4.353, 8.609], [-1.215, 4.353, 8.609], [-20.206, 4.353, 8.609], [-14.336, 6.56, 8.888], [-9.589, 6.56, 8.888], [-6.039, 1.83, 8.888], [-1.292, 1.83, 8.888], [-19.084, 6.56, 8.888], [-17.892, 3.791, 9.843], [-13.144, 3.791, 9.843], [-8.396, 3.791, 9.843], [-3.648, 3.791, 9.843], [-21.441, 8.522, 9.843], [-16.663, 5.981, 10.164], [-11.915, 5.981, 10.164], [-7.168, 5.981, 10.164], [-3.618, 1.25, 10.164], [-21.411, 5.981, 10.164], [-14.292, 7.853, 11.126], [-10.753, 3.168, 11.096], [-6.017, 3.206, 11.038], [-1.262, 3.198, 11.078], [-19.029, 7.872, 11.097], [-14.245, 5.309, 11.45], [-9.514, 5.356, 11.394], [-4.757, 5.412, 11.325], [-1.219, 0.661, 11.374], [-19.007, 5.35, 11.462], [-16.661, 7.219, 12.403], [-11.87, 7.278, 12.393], [-8.339, 2.585, 12.375], [-3.605, 2.64, 12.311], [-21.369, 7.237, 12.321], [-16.709, 4.714, 12.704], [-11.932, 4.779, 12.721], [-7.268, 4.804, 12.579], [-2.518, 4.888, 12.635], [-21.481, 4.774, 12.619], [-14.352, 6.652, 13.473], [-9.55, 6.734, 13.406], [-6.075, 2.056, 13.392], [-1.445, 1.966, 13.444], [-19.141, 6.73, 13.577], [-14.28, 4.095, 14.024], [-9.466, 4.244, 14.066], [-4.903, 4.292, 13.696], [-0.066, 4.136, 13.7], [-19.045, 4.146, 13.903], [-16.821, 6.024, 14.906], [-11.758, 6.189, 14.891], [-6.898, 5.975, 14.742], [-3.872, 1.769, 14.769], [-21.741, 6.171, 14.838], [-16.786, 3.49, 15.338], [-11.974, 3.758, 15.449], [-6.806, 3.456, 15.328], [-1.393, 3.072, 15.678], [-20.244, 8.306, 15.186], [-14.273, 6.007, 15.717], [-8.914, 6.888, 15.658], [-4.734, -0.501, 15.646], [-1.802, 0.642, 15.718], [-19.427, 5.639, 15.81], [-7.686, 5.35, 17.562], [-4.7, 6.376, 17.522], [-9.211, 9.178, 17.539], [-15.213, 7.08, 17.721], [-12.454, 7.931, 17.542], [-16.698, 10.782, 17.698], [-22.49, 8.567, 17.75], [-19.858, 9.574, 17.639], [-24.42, 12.139, 17.709], [-7.095, 7.697, 17.134], [-5.336, 4.008, 17.172], [-10.171, 6.881, 17.479], [-14.47, 9.415, 17.184], [-12.773, 5.504, 17.386], [-17.373, 8.449, 17.042], [-22.026, 11.004, 17.49], [-20.324, 7.184, 17.338], [-24.838, 9.758, 17.422], [-8.472, 7.244, 19.626], [-5.597, 8.267, 19.61], [-11.43, 6.175, 19.677], [-15.993, 8.866, 19.619], [-13.08, 9.856, 19.624], [-18.889, 7.775, 19.626], [-23.486, 10.388, 19.697], [-20.551, 11.446, 19.679], [-26.432, 9.307, 19.662], [-6.185, 5.898, 19.525], [-25.861, 11.676, 19.607], [-9.077, 4.879, 19.592], [-13.715, 7.505, 19.633], [-10.798, 8.546, 19.66], [-16.568, 6.492, 19.654], [-21.154, 9.087, 19.691], [-18.257, 10.126, 19.593], [-24.105, 8.027, 19.67], [-7.624, 5.396, 21.749], [-4.72, 6.447, 21.749], [-9.329, 9.075, 21.749], [-15.137, 6.973, 21.749], [-12.233, 8.024, 21.749], [-16.843, 10.652, 21.749], [-22.651, 8.55, 21.749], [-19.747, 9.601, 21.749], [-24.356, 12.229, 21.749], [-7.025, 7.761, 21.749], [-5.319, 4.082, 21.749], [-9.929, 6.71, 21.749], [-14.538, 9.338, 21.749], [-12.832, 5.659, 21.749], [-17.442, 8.287, 21.749], [-22.051, 10.915, 21.749], [-20.346, 7.236, 21.749], [-24.955, 9.863, 21.749], [-8.477, 7.236, 23.854], [-5.573, 8.287, 23.854], [-11.381, 6.184, 23.854], [-15.99, 8.812, 23.854], [-13.086, 9.863, 23.854], [-18.894, 7.761, 23.854], [-23.503, 10.389, 23.854], [-20.6, 11.44, 23.854], [-26.407, 9.338, 23.854], [-6.172, 5.922, 23.854], [-25.808, 11.703, 23.854], [-9.076, 4.87, 23.854], [-13.685, 7.498, 23.854], [-10.781, 8.55, 23.854], [-16.589, 6.447, 23.854], [-21.199, 9.075, 23.854], [-18.295, 10.126, 23.854], [-24.103, 8.024, 23.854]]}, "structure_relaxed_by_DFT": {"cell_angstrom": [[1.198, 4.73, 0.0], [-22.54, 4.73, 0.0], [0.0, 0.0, 29.354]], "elements": ["Si", "Si", "Si", "Si", "Si", "Si", "Si", "Si", "Si", "Si", "Ti", "Ti", "Ti", "Ti", "Ti", "Ti", "Ti", "Ti", "Ti", "Ti", "Si", "Si", "Si", "Si", "Si", "Si", "Si", "Si", "Si", "Si", "Si", "Si", "Si", "Si", "Si", "Si", "Si", "Si", "Si", "Si", "Ti", "Ti", "Ti", "Ti", "Ti", "Ti", "Ti", "Ti", "Ti", "Ti", "Si", "Si", "Si", "Si", "Si", "Si", "Si", "Si", "Si", "Si", "Si", "Si", "Si", "Si", "Si", "Si", "Si", "Si", "Si", "Si", "Ti", "Ti", "Ti", "Ti", "Ti", "Ti", "Ti", "Ti", "Ti", "Ti", "Si", "Si", "Si", "Si", "Si", "Si", "Si", "Si", "Si", "Si", "Al", "Al", "Al", "Al", "Al", "Al", "Al", "Al", "Al", "Ru", "Ru", "Ru", "Ru", "Ru", "Ru", "Ru", "Ru", "Ru", "Al", "Al", "Al", "Al", "Al", "Al", "Al", "Al", "Al", "Ru", "Ru", "Ru", "Ru", "Ru", "Ru", "Ru", "Ru", "Ru", "Al", "Al", "Al", "Al", "Al", "Al", "Al", "Al", "Al", "Ru", "Ru", "Ru", "Ru", "Ru", "Ru", "Ru", "Ru", "Ru", "Al", "Al", "Al", "Al", "Al", "Al", "Al", "Al", "Al", "Ru", "Ru", "Ru", "Ru", "Ru", "Ru", "Ru", "Ru", "Ru"], "positions_angstrom": [[-16.716, 7.371, 5.5], [-11.968, 7.371, 5.5], [-8.419, 2.64, 5.5], [-3.672, 2.64, 5.5], [-21.464, 7.371, 5.5], [-15.437, 5.444, 6.138], [-10.689, 5.444, 6.138], [-5.942, 5.444, 6.138], [-2.392, 0.714, 6.138], [-20.185, 5.444, 6.138], [-14.28, 7.714, 6.47], [-10.731, 2.984, 6.47], [-5.983, 2.984, 6.47], [-1.236, 2.984, 6.47], [-19.028, 7.714, 6.47], [-13.108, 4.938, 7.251], [-8.36, 4.938, 7.251], [-3.612, 4.938, 7.251], [-0.063, 0.208, 7.251], [-17.856, 4.938, 7.251], [-16.65, 7.145, 7.841], [-11.902, 7.145, 7.841], [-8.353, 2.415, 7.841], [-3.605, 2.415, 7.841], [-21.398, 7.145, 7.841], [-15.458, 4.353, 8.609], [-10.71, 4.353, 8.609], [-5.963, 4.353, 8.609], [-1.215, 4.353, 8.609], [-20.206, 4.353, 8.609], [-14.336, 6.56, 8.888], [-9.589, 6.56, 8.888], [-6.039, 1.83, 8.888], [-1.292, 1.83, 8.888], [-19.084, 6.56, 8.888], [-17.892, 3.791, 9.843], [-13.144, 3.791, 9.843], [-8.396, 3.791, 9.843], [-3.648, 3.791, 9.843], [-21.441, 8.522, 9.843], [-16.663, 5.981, 10.164], [-11.915, 5.981, 10.164], [-7.168, 5.981, 10.164], [-3.618, 1.25, 10.164], [-21.411, 5.981, 10.164], [-14.31, 7.878, 11.114], [-10.758, 3.171, 11.082], [-6.032, 3.215, 11.043], [-1.268, 3.189, 11.062], [-19.057, 7.878, 11.087], [-14.261, 5.337, 11.465], [-9.506, 5.356, 11.411], [-4.761, 5.417, 11.33], [-1.235, 0.654, 11.372], [-19.028, 5.356, 11.447], [-16.69, 7.23, 12.381], [-11.883, 7.285, 12.362], [-8.34, 2.602, 12.37], [-3.613, 2.636, 12.303], [-21.397, 7.243, 12.306], [-16.74, 4.725, 12.703], [-11.944, 4.791, 12.705], [-7.262, 4.825, 12.608], [-2.511, 4.886, 12.623], [-21.498, 4.784, 12.608], [-14.362, 6.674, 13.557], [-9.584, 6.771, 13.377], [-6.049, 2.053, 13.396], [-1.433, 1.945, 13.436], [-19.151, 6.706, 13.567], [-14.32, 4.105, 13.906], [-9.484, 4.256, 14.105], [-4.9, 4.286, 13.673], [-0.086, 4.113, 13.696], [-19.085, 4.138, 13.879], [-16.809, 6.027, 14.928], [-11.798, 6.173, 14.886], [-6.855, 5.994, 14.773], [-3.842, 1.744, 14.78], [-21.75, 6.128, 14.877], [-16.759, 3.484, 15.272], [-12.059, 3.758, 15.488], [-6.912, 3.511, 15.272], [-1.434, 3.055, 15.663], [-20.262, 8.278, 15.162], [-14.237, 5.761, 15.747], [-8.985, 6.817, 15.6], [-4.823, -0.49, 15.672], [-1.784, 0.609, 15.705], [-19.405, 5.613, 15.809], [-7.746, 5.281, 17.55], [-4.724, 6.345, 17.518], [-9.261, 9.059, 17.55], [-15.19, 7.026, 17.672], [-12.427, 7.946, 17.576], [-16.695, 10.739, 17.683], [-22.493, 8.543, 17.721], [-19.841, 9.534, 17.616], [-24.458, 12.131, 17.69], [-7.127, 7.608, 17.09], [-5.425, 3.99, 17.16], [-10.185, 6.757, 17.46], [-14.496, 9.361, 17.203], [-12.775, 5.536, 17.469], [-17.353, 8.393, 16.98], [-22.027, 10.976, 17.464], [-20.326, 7.152, 17.311], [-24.865, 9.752, 17.41], [-8.491, 7.186, 19.591], [-5.623, 8.221, 19.592], [-11.426, 6.139, 19.684], [-15.997, 8.821, 19.6], [-13.098, 9.82, 19.617], [-18.904, 7.733, 19.597], [-23.494, 10.368, 19.669], [-20.552, 11.414, 19.646], [-26.456, 9.283, 19.64], [-6.211, 5.853, 19.504], [-25.876, 11.649, 19.583], [-9.107, 4.824, 19.574], [-13.727, 7.469, 19.616], [-10.804, 8.502, 19.61], [-16.574, 6.451, 19.62], [-21.163, 9.055, 19.653], [-18.259, 10.083, 19.555], [-24.12, 8.009, 19.62], [-7.637, 5.36, 21.706], [-4.733, 6.411, 21.706], [-9.342, 9.039, 21.706], [-15.15, 6.937, 21.706], [-12.246, 7.988, 21.706], [-16.856, 10.616, 21.706], [-22.664, 8.514, 21.706], [-19.76, 9.565, 21.706], [-24.369, 12.193, 21.706], [-7.038, 7.725, 21.706], [-5.332, 4.046, 21.706], [-9.942, 6.674, 21.706], [-14.551, 9.302, 21.706], [-12.846, 5.623, 21.706], [-17.455, 8.251, 21.706], [-22.064, 10.879, 21.706], [-20.359, 7.2, 21.706], [-24.968, 9.828, 21.706], [-8.49, 7.2, 23.811], [-5.586, 8.251, 23.811], [-11.394, 6.148, 23.811], [-16.003, 8.776, 23.811], [-13.099, 9.828, 23.811], [-18.907, 7.725, 23.811], [-23.516, 10.353, 23.811], [-20.612, 11.404, 23.811], [-26.42, 9.302, 23.811], [-6.185, 5.886, 23.812], [-25.821, 11.667, 23.812], [-9.089, 4.834, 23.812], [-13.698, 7.462, 23.812], [-10.794, 8.514, 23.812], [-16.602, 6.411, 23.812], [-21.212, 9.039, 23.812], [-18.308, 10.09, 23.812], [-24.116, 7.988, 23.812]]}, "notes_on_the_results": {"warnings": ["Relaxed from where they part, the two sides would give 3.90 J/m². The work to part is less, since a side lies lower when it's relaxed as it was first made.", "By PET-MAD's energies of known phases, these two would react, by 0.14 eV an atom. This is their contact before any new phase has grown."]}, "run_times": ["search of a film's placings with PET-MAD (162 atoms): 143 s on 16 vCPUs (Intel Xeon).", "r²SCAN+rVV10 relaxation of a slab, 5 runs (72 to 162 atoms): 85 to 825 s each on 16 vCPUs (AMD EPYC, Intel Xeon)."]}